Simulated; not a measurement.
{"formula": "RbSbBrF3", "space_group": "P-1", "property": "elastic stiffness", "method": {"name": "r²SCAN, from the stresses under strains of about 1% with the atoms relaxed, at 0 K", "program": "dft", "known_error": "In our tests of r²SCAN on semiconductors and insulators without moments, the bulk modulus was typically 6% from the measured one (167 crystals), and the shear modulus 4%, mostly too high (57)."}, "notes": ["The constants are the independent ones, in Voigt's notation, with x along a and y in the plane of a and b.", "The first three moduli are a polycrystal's, as Hill's means of Reuss's and Voigt's bounds, and they give the sound speeds and the Debye temperature. The hydrostatic bulk modulus is a single crystal's, in the limit of zero pressure. The minimum conductivity is Cahill's estimate of what vibrations alone would carry in the same solid fully disordered, at high temperature, and isn't the crystal's.", "An elastically stable crystal can still have unstable vibrations.", "The values leave out spin–orbit coupling.", "The remaining notes are on the crystal's structure and ground state.", "The gap of a halide in r²SCAN is typically 25 to 35% too narrow, by our tests."], "structure": {"cell": {"a": 4.494, "b": 7.7, "c": 8.97, "alpha": 110.45, "beta": 100.04, "gamma": 104.07}, "sites": [["Rb", "2i", 0.0148, 0.189, 0.3504], ["Sb", "2i", 0.314, 0.6608, 0.2078], ["Br", "2i", 0.437, 0.2675, 0.0714], ["F", "2i", 0.2209, 0.2584, 0.6988], ["F", "2i", 0.305, 0.6232, 0.415], ["F", "2i", 0.3962, 0.9446, 0.3189]], "relaxed_in": "r²SCAN", "starting_structure": "a measured one from the Crystallography Open Database"}, "values": {"bulk_modulus_GPa": 17.4, "shear_modulus_GPa": 8.8, "young_modulus_GPa": 22.7, "poisson_ratio": 0.28, "elastically_stable": true, "elastic_constants_GPa": {"C11": 29.2, "C12": 11.5, "C13": 11.8, "C22": 25.7, "C23": 12.9, "C33": 33.1, "C44": 7.9, "C55": 10.2, "C66": 10.8, "C14": 0.2, "C15": -4.8, "C16": -0.8, "C24": -0.3, "C25": -0.9, "C26": -0.4, "C34": -3.1, "C35": -2.2, "C36": -0.7, "C45": 0.3, "C46": -1.7, "C56": 1.0}, "density_g_per_cm3": 4.23, "hydrostatic_bulk_modulus_GPa": 16.9, "bulk_modulus_bounds_GPa": [16.9, 17.8], "shear_modulus_bounds_GPa": [8.5, 9.2], "universal_anisotropy_index": 0.51, "bulk_over_shear_modulus": 1.96, "young_moduli_along_x_y_z_GPa": [21.0, 18.6, 23.8], "linear_compressibilities_along_x_y_z_per_TPa": [21.8, 22.0, 15.5], "longitudinal_sound_speed_km_per_s": 2.63, "transverse_sound_speed_km_per_s": 1.45, "mean_sound_speed_km_per_s": 1.61, "debye_temperature_K": 170, "minimum_lattice_thermal_conductivity_W_per_m_K": 0.38}, "measured": ["Measured: density 4.23 g/cm³ (triclinic, single crystal, measured density)."], "ground_state": {"method": "r²SCAN", "program": "dft", "energy_above_hull_meV_per_atom": 0, "magnetic_order": "none"}, "run_times": {"this_property": ["r²SCAN relaxation in a fixed cell for the elastic constants, 13 runs (12 atoms, 84 k-points): from 9 s (1 step) to 23 s (5 steps) on 16 vCPUs (AMD EPYC), summing to 3.8 min."]}}